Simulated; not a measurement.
{"material": "amorphous Hf₇₄La₂₆ oxynitride with 41% N", "nominal_atomic_percent": {"Hf": 29.0, "La": 10.19, "N": 24.93, "O": 35.88}, "how_its_cells_were_made": "The learned potential PET-MAD-S 1.6 cooled 6 melts of about 98 atoms (starting temperature 4400 to 4500 K) at 97 to 99 K/ps, with its pressure corrected to DFT's, to 45% of their starting temperature, and then to 300 K in a few ps. VASP, in r²SCAN+rVV10 without spin, then relaxed each glass's atoms and volume at 0 K. Springs kept the hot anions from pairing. So fast a quench leaves more disorder than a real glass has, and the composition may really crystallise or unmix.", "cell": "Number 4 of 6. One cell's values scatter about the glass's.", "atoms_in_the_cell": {"Hf": 28, "La": 10, "N": 24, "O": 35}, "structure": {"method": "A learned potential's quench, last relaxed in r²SCAN+rVV10 by our DFT code.", "cubic_cell_side_angstrom": 11.237, "positions_angstrom": {"Hf": [[11.2, 1.41, 0.74], [3.97, 9.27, 10.72], [0.28, 4.52, 9.19], [6.34, 6.16, 3.63], [9.28, 6.98, 9.72], [6.1, 3.13, 2.26], [8.38, 0.66, 2.08], [1.76, 8.6, 7.94], [7.07, 5.73, 7.56], [7.29, 9.45, 7.63], [8.47, 3.7, 10.95], [4.42, 8.73, 2.64], [3.61, 5.37, 8.8], [8.69, 2.42, 7.99], [9.62, 9.58, 3.89], [9.09, 10.36, 9.87], [6.92, 9.02, 0.39], [3.14, 4.72, 3.94], [11.01, 1.35, 3.96], [10.62, 0.16, 6.95], [4.24, 0.02, 7.57], [5.96, 5.96, 11.13], [0.66, 7.16, 3.89], [1.98, 9.89, 5.11], [1.49, 11.23, 9.79], [2.83, 6.37, 1.33], [9.84, 8.07, 6.72], [8.7, 6.75, 1.8]], "La": [[0.19, 8.86, 1.03], [5.95, 0.93, 10.72], [2.81, 3.16, 11.16], [4.32, 7.42, 5.97], [3.14, 1.07, 2.79], [1.81, 2.87, 6.63], [6.37, 10.61, 4.53], [9.71, 4.61, 5.54], [0.02, 4.4, 2.03], [5.46, 3.41, 5.91]], "N": [[5.16, 10.06, 1.02], [0.9, 6.7, 1.77], [8.21, 5.54, 3.34], [10.9, 11.06, 10.64], [9.15, 8.71, 8.61], [7.69, 3.76, 6.85], [3.75, 6.71, 3.12], [9.99, 7.92, 2.8], [3.92, 5.6, 10.83], [3.66, 10.17, 3.86], [6.7, 4.16, 0.59], [6.89, 1.49, 3.2], [6.04, 10.88, 6.84], [8.99, 0.25, 8.15], [5.29, 4.35, 3.57], [3.12, 9.7, 6.93], [0.43, 3.25, 11.09], [1.97, 9.29, 9.83], [8.46, 9.15, 5.75], [6.59, 7.2, 1.53], [2.29, 3.89, 8.93], [10.33, 0.13, 2.42], [8.96, 8.36, 0.06], [0.23, 9.41, 6.78]], "O": [[2.55, 4.4, 1.89], [1.33, 0.65, 5.1], [3.18, 2.73, 4.37], [4.66, 2.12, 1.25], [9.84, 0.12, 5.06], [10.33, 2.2, 6.68], [7.51, 2.32, 9.71], [7.94, 10.04, 2.86], [2.04, 0.83, 0.31], [1.13, 0.8, 8.02], [2.06, 7.83, 5.23], [1.1, 5.13, 4.15], [9.02, 6.3, 7.56], [0.61, 9.36, 3.68], [5.47, 8.0, 10.45], [2.94, 7.01, 7.96], [6.94, 10.0, 9.65], [11.23, 6.48, 9.53], [5.37, 4.8, 8.19], [6.26, 5.9, 5.67], [6.29, 7.74, 7.56], [9.45, 5.43, 0.39], [9.59, 3.78, 9.18], [0.25, 4.5, 7.23], [1.01, 2.03, 2.44], [3.54, 4.97, 5.93], [9.19, 2.29, 0.95], [4.08, 11.14, 9.61], [7.46, 5.92, 9.72], [10.53, 6.84, 5.3], [10.19, 3.1, 3.83], [3.0, 8.44, 1.04], [5.8, 8.27, 4.08], [3.97, 1.88, 7.06], [7.87, 11.08, 0.34]]}}, "density": {"method": "The volume that VASP's r²SCAN+rVV10 gave after the learned potential's quench.", "known_error": "It was 4% from the measured density (root mean square) in 45 oxide glasses and dense films.", "g_per_cm3": 8.52}, "thermal_conductivity": {"method": "Calculated by the harmonic theory of Allen and Feldman, in r²SCAN+rVV10 without spin, by our plane-wave PAW DFT code. That relaxed the cell's atoms again at its volume, to 0.003 eV/Å, and found its force constants by perturbation theory, at 500 eV and Γ. They were interpolated to 4×4×4 wavevectors, with the long-ranged forces of the Born charges. A mode's diffusivity sums its couplings to the others by the heat flux, and we gave that sum's delta function a Gaussian's standard deviation of 1 meV, which is four spacings of the lower half of the modes. The modes have Bose–Einstein statistics, and the structure is frozen at every temperature. Anharmonicity, the long free paths of sound waves, any electrons' heat and a film's interfaces are left out.", "known_error": "It usually reads low, and it failed its check on films. For about 55 bulk oxide glasses at room temperature, it gave a median 0.8 of the measured value, and 0.65 to 1.1 for eight in ten. About a quarter of those were measured as diffusivities, which we multiplied by our own heat capacities. For 19 oxide and nitride films the median was 0.8 too, but that range was 0.5 to 1.6, and it predicted the changes between one laboratory's films no better than assuming none. In–Zn and In–Ga–Zn oxides read 0.45 to 0.75, and no oxide of Hf or Zr could be checked. Other temperatures are nearly unchecked, and the cold values can be much lower still, as Si₃N₄'s was at 100 K.", "at_300_k_w_per_m_k": 0.712, "along_x_y_and_z_at_300_k_w_per_m_k": [0.706, 0.712, 0.719], "by_temperature_w_per_m_k": {"100 K": 0.402, "150 K": 0.519, "200 K": 0.605, "250 K": 0.668, "300 K": 0.712, "400 K": 0.768, "500 K": 0.799, "600 K": 0.818}}, "dielectric_response": {"method": "Perturbation theory in r²SCAN+rVV10 by our DFT code, on a shifted 2×2×2 mesh, with the ions' part from the harmonic modes at Γ. One soft mode can dominate that part in a cell.", "known_error": "These weren't themselves checked against measurements. In 356 oxide cells both constants were a median 2% above those of a method in VASP, whose static constant erred by about 25% against measured oxides. That one was 1.6 to 1.8 times too high for five of nine films with much La or Zr, and only 0.4 to 0.6 of the four highest measured constants, those of Nb₂O₅, SrTa₂O₆, LaLuO₃ and a bismuth borate.", "electronic_dielectric_constant": 5.36, "static_dielectric_constant": 21.8, "mean_born_charges_e": {"Hf": 4.53, "La": 4.29, "N": -3.21, "O": -2.65}}, "run_times": ["r²SCAN+rVV10 relaxation, perturbation theory with a field and Allen–Feldman sums in our DFT code (97 atoms): 854 s on 16 vCPUs (AMD EPYC)."]}